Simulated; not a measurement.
{"formula": "Sc3TlB", "space_group": "Pm-3m", "property": "phonon spectrum", "method": {"name": "harmonic phonons by finite displacements in r²SCAN", "program": "The DFT code for the forces and phonopy 4.13 for the interpolation, with our own scripts for the force constants and sums", "known_error": "In our tests on crystals that r²SCAN makes metals without moments, the entropy at 298 K was typically 2% from the measured one and at worst 13% too low (13 crystals), the highest optical frequency at Γ, without any longitudinal shift, typically 4% and at worst 14% (14), and the zone's boundary wasn't tested."}, "notes": ["The force constants are from frozen waves at 6 distinct wavevectors, on a superlattice that is at least 16 Å across.", "The electrons are smeared by 0.15 eV, which weakens any anomaly that comes from the Fermi surface.", "The sums over the modes are given whether or not the crystal survives to each temperature, and leave out anharmonicity, thermal expansion and the electrons' part.", "The k-points can move a metal's low modes far: in our tests a denser mesh raised one by half in one metal, and made a large imaginary one real in another.", "An instability that the Fermi surface causes between the calculated wavevectors could be missed, as could a weak one to a uniform strain.", "The Debye temperature is that of a Debye spectrum with the same mean frequency, and can lie far from the usual one, which rests on the sound waves.", "The dispersion's lines are in the reciprocal axes of the conventional cell, and run from Γ up to the wave that doubles the primitive cell. A point with * is interpolated, which is least sure for the lowest branches, and can make a real mode imaginary.", "The vibrations are calculated without spin–orbit coupling, which can shift them with such heavy atoms."], "values": {"has_imaginary_modes": false, "highest_frequency_cm-1": 525, "optical_frequencies_at_gamma_cm-1": [99, 99, 99, 143, 143, 143, 237, 237, 237, 464, 464, 464], "frequencies_at_zone_boundary_cm-1": {"R": [54, 54, 54, 66, 66, 66, 187, 187, 187, 284, 284, 341, 520, 520, 520], "X": [59, 59, 67, 117, 118, 118, 123, 157, 157, 209, 209, 296, 445, 445, 488], "M": [60, 63, 66, 66, 142, 142, 142, 143, 143, 193, 281, 309, 491, 525, 525]}, "dispersion_cm-1": {"(ζ, 0, 0)": {"ζ = 0": [0, 0, 0, 99, 99, 99, 143, 143, 143, 237, 237, 237, 464, 464, 464], "ζ = 1/8*": [26, 26, 42, 100, 100, 110, 141, 144, 144, 235, 235, 241, 462, 462, 468], "ζ = 1/4*": [46, 46, 59, 106, 106, 128, 134, 145, 145, 227, 227, 258, 457, 457, 478], "ζ = 3/8*": [56, 56, 65, 115, 115, 123, 127, 151, 151, 216, 216, 284, 449, 449, 486], "ζ = 1/2": [59, 59, 67, 117, 118, 118, 123, 157, 157, 209, 209, 296, 445, 445, 488]}, "(ζ, ζ, 0)": {"ζ = 0": [0, 0, 0, 99, 99, 99, 143, 143, 143, 237, 237, 237, 464, 464, 464], "ζ = 1/8*": [35, 39, 51, 102, 109, 114, 140, 144, 144, 232, 238, 241, 459, 462, 477], "ζ = 1/4": [55, 56, 64, 114, 120, 126, 140, 144, 155, 216, 248, 265, 466, 467, 501], "ζ = 3/8*": [60, 62, 66, 84, 136, 139, 143, 144, 152, 199, 270, 297, 482, 502, 519], "ζ = 1/2": [60, 63, 66, 66, 142, 142, 142, 143, 143, 193, 281, 309, 491, 525, 525]}, "(ζ, ζ, ζ)": {"ζ = 0": [0, 0, 0, 99, 99, 99, 143, 143, 143, 237, 237, 237, 464, 464, 464], "ζ = 1/8*": [44, 44, 57, 110, 110, 121, 139, 145, 145, 236, 236, 240, 455, 476, 476], "ζ = 1/4*": [59, 59, 65, 105, 105, 116, 158, 166, 166, 245, 245, 273, 484, 498, 498], "ζ = 3/8*": [64, 64, 66, 73, 73, 77, 180, 184, 184, 271, 271, 318, 514, 514, 521], "ζ = 1/2": [54, 54, 54, 66, 66, 66, 187, 187, 187, 284, 284, 341, 520, 520, 520]}}, "density_of_states": {"bin_width_cm-1": 40, "percent_of_modes": [0, 22, 12, 18, 8, 8, 7, 5, 0, 0, 0, 7, 12, 2]}, "mean_frequency_cm-1": 214, "mean_frequency_by_element_cm-1": {"Sc": 178, "Tl": 63, "B": 472}, "debye_temperature_of_the_mean_frequency_K": 410, "widest_gap_cm-1": 104, "branch_groups": [{"branches": 12, "range_cm-1": [0, 341], "kinetic_energy_percent": {"Sc": 73, "Tl": 25}}, {"branches": 3, "range_cm-1": [445, 525], "kinetic_energy_percent": {"B": 93}}], "zero_point_energy_meV_per_atom": 39.8, "vibrational_free_energy_meV_per_atom": {"50 K": 39, "100 K": 35, "200 K": 16, "298 K": -13, "600 K": -141, "1000 K": -370}, "vibrational_entropy_J_per_K_mol_atoms": {"50 K": 4.3, "100 K": 11.9, "200 K": 23.7, "298 K": 32.2, "600 K": 48.5, "1000 K": 61.0}, "isochoric_heat_capacity_J_per_K_mol_atoms": {"50 K": 7.7, "100 K": 14.1, "200 K": 19.9, "298 K": 22.2, "600 K": 24.2, "1000 K": 24.6}, "isochoric_specific_heat_at_298_K_J_per_g_K": 0.317, "mean_on_site_force_constant_N_per_m": {"Sc": 101, "Tl": 50, "B": 146}, "rms_displacement_along_one_axis_at_298_K_Å": {"Sc": 0.097, "Tl": 0.099, "B": 0.075}, "rms_displacement_along_one_axis_at_0_K_Å": {"Sc": 0.051, "Tl": 0.037, "B": 0.06}}, "structure": {"cell": {"a": 4.674}, "sites": [["Sc", "3c", 0, 0.5, 0.5], ["Tl", "1a", 0, 0, 0], ["B", "1b", 0.5, 0.5, 0.5]], "relaxed_in": "r²SCAN", "starting_structure": "a calculated one from the Materials Project"}, "ground_state": {"method": "r²SCAN", "program": "dft", "energy_above_hull_meV_per_atom": 70, "magnetic_order": "none"}, "notes_on_the_results": {"notes": ["The zone's boundary is listed only where a wave doubles the cell. The softest mode there has 100% of its kinetic energy on Sc. Sc moves furthest."]}, "run_times": {"this_property": ["r²SCAN single point (5 atoms, 864 k-points): 18 s on 4 vCPUs (Intel Xeon).", "r²SCAN single point, 15 runs: from 16 s (5 atoms, 864 k-points) to 2.3 min (20 atoms, 216 k-points) on 16 vCPUs (Intel Xeon), summing to 14 min.", "phonopy, phonon spectrum and thermal properties from given force constants (5 atoms): 2 s on 4 vCPUs (Intel Xeon).", "phonopy, phonon density of states from given force constants (5 atoms): 2 s on 4 vCPUs (Intel Xeon).", "phonopy, phonon dispersion from given force constants (5 atoms): 1 s on 4 vCPUs (Intel Xeon).", "Together these used 3.8 vCPU-hours."]}}